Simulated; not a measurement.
{"formula": "BaIr2B2", "space_group": "Fddd", "property": "relaxed structure and formation energy", "method": {"name": "r²SCAN", "program": "our DFT code", "known_error": "On alloys and other crystals with few anions or none in our tests, it missed measured formation enthalpies by 0.05 eV per atom and volumes by 1.5% on average. Its competing phases and elements may have used any of our builds. Put on one zero, their energies agreed within 0.13 meV per atom in nine of ten, but about one magnetic run in fifty ended in another state."}, "notes": ["A learned potential took the relaxation's first steps, and DFT finished it. No distortion of lower symmetry was looked for, except any that an order of spins or orbitals brings, so the crystal may be unstable against one.", "The values with spin–orbit coupling rest on a further run, with no atom moved. All the others leave it out. In our tests on six compounds, our DFT code and VASP differed by 0.01 eV per atom on average in the coupling's effect on the formation energy.", "The hull is built from a list of measured and predicted phases of these elements, in the same method. Most of those were relaxed by a learned potential and then loosely by DFT, which in a few left the potential's cell as it was.", "In our tests the cohesive energies of 22 transition metals missed by 0.4 eV per atom on average, and a compound carries its elements' errors in proportion.", "The states at the Fermi level are averaged over about 0.1 eV.", "The formation energy is relative to bcc Ba, fcc Ir and α-rhombohedral B."], "values": {"formation_energy_eV_per_atom": -0.606, "energy_above_hull_meV_per_atom": 0, "cohesive_energy_eV_per_atom": 6.34, "band_gap_eV": 0.0, "states_at_fermi_level_per_eV_per_atom": 0.22, "unenhanced_sommerfeld_coefficient_mJ_per_K2_per_mol_of_atoms": 0.53, "density_g_per_cm3": 11.21, "volume_Å3_per_atom": 16.1, "magnetic_order": "none", "formation_energy_with_spin_orbit_eV_per_atom": -0.588, "band_gap_with_spin_orbit_eV": 0.0, "states_at_fermi_level_with_spin_orbit_per_eV_per_atom": 0.23, "dimensions_of_bonding": 3, "is_polar": false, "nearest_neighbours_Å": {"Ir–B": 2.16, "Ba–Ir": 3.12}, "neighbours": {"Ba": "8 Ir (4 at 3.12 and 4 at 3.42 Å), 10 B (2 at 3.16, 4 at 3.22 and 4 at 3.51 Å) and 4 Ba at 3.93 Å", "Ir": "4 B at 2.16 Å, 3 Ir at 2.86 Å and 4 Ba (2 at 3.12 and 2 at 3.42 Å)", "B": "4 Ir at 2.16 Å and 5 Ba (1 at 3.16, 2 at 3.22 and 2 at 3.51 Å)"}, "lowest_mixture_of_other_formulas": [{"formula": "Ba7Ir12B12", "space_group": "R-3m", "share_of_atoms": 0.775, "formation_energy_eV_per_atom": -0.597, "structure_is_from": "the Materials Project"}, {"formula": "BaIr4B4", "space_group": "P-1", "share_of_atoms": 0.225, "formation_energy_eV_per_atom": -0.487, "structure_is_from": "our own calculations"}], "energy_above_that_mixture_meV_per_atom": -34}, "structure": {"origin_choice": 2, "cell": {"a": 6.222, "b": 9.56, "c": 10.828}, "sites": [["Ba", "8a", 0.125, 0.125, 0.125], ["Ir", "16g", 0.125, 0.125, 0.493], ["B", "16f", 0.125, 0.456, 0.125]], "relaxed_in": "r²SCAN", "before_relaxation": {"source": "a calculated one from the Open Quantum Materials Database", "space_group": "Fddd", "origin_choice": 2, "cell": {"a": 6.269, "b": 9.62, "c": 10.87}, "sites": [["Ba", "8a", 0.125, 0.125, 0.125], ["Ir", "16g", 0.125, 0.125, 0.4931], ["B", "16f", 0.125, 0.4553, 0.125]]}}, "notes_on_the_results": {"notes": ["Another structure of this formula, one from the Materials Project in space group I4/mmm, lies 2 meV per atom above the crystal, which counts as a tie, and its volume is about 10% larger.", "The relaxed crystal is itself among the listed phases, one built by analogy with a form of SrIr₂B₂.", "No lower state came from starting with parallel spins.", "It has no gap, as the valence and conduction bands overlap, by at least 0.43 eV.", "With spin–orbit coupling it has no gap, as the valence and conduction bands overlap by at least 0.35 eV. Without it there is none, as they overlap by at least 0.43 eV. The two overlaps come from different k-points, so a change in them needn't all be the coupling's."]}, "run_times": {"relaxation_and_ground_state": ["The learned potential PET-MAD, first guess at the structure, which DFT may not use (10 atoms): 14 s on 4 vCPUs (AMD EPYC).", "Our DFT code, r²SCAN single point, 5 runs (10 atoms): from 9 s (6×6×6 k-mesh, light settings) to 21 s (576 k-points) on 4 vCPUs (AMD EPYC), summing to 71 s.", "Our DFT code, r²SCAN relaxation (10 atoms, 256 k-points, 6 steps): 10 s on 16 vCPUs (AMD EPYC).", "Our DFT code, r²SCAN single point with band energies, 2 runs (10 atoms, 256 k-points): 12 s (bands at 230 k-points) and 16 s (bands at 849 k-points) on 16 vCPUs (AMD EPYC).", "Our DFT code, r²SCAN single point with band energies, 2 runs (10 atoms, 256 k-points): 12 s (bands at 7 k-points) and 22 s (bands at 34 k-points) on 4 vCPUs (AMD EPYC).", "Our DFT code, r²SCAN single point with density of states (10 atoms, 5×5×5 k-mesh, 10×10×10 k-mesh for the density of states): 13 s on 16 vCPUs (AMD EPYC).", "Our DFT code, r²SCAN+SOC single point with density of states (10 atoms, 5×5×5 k-mesh, 10×10×10 k-mesh for the density of states): 26 s on 16 vCPUs (AMD EPYC).", "Our DFT code, r²SCAN+SOC single point with band energies (10 atoms, 5×5×5 k-mesh, bands at 12 k-points): 11 s on 16 vCPUs (AMD EPYC).", "Together these used 31 vCPU-minutes."]}}